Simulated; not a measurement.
{"formula": "Sr2CaWO6", "space_group": "I4/m", "property": "orbital make-up of the electronic states", "method": {"name": "r²SCAN, with Löwdin's projections of the states", "program": "our DFT code", "known_error": "In our tests on 61 crystals, our DFT code and VASP agreed within 0.05 eV on a centre and 1 point on a share nine times in ten, but another choice of orbitals often changes a share by 10 to 60% of itself, and typically moves a centre by 0.1 eV, or by 0.3 for an early metal's d and 0.7 for a metal's p."}, "notes": ["Our DFT code projects the states on free atoms' orbitals, made orthogonal by Löwdin's method, and our own script averages over energy, so counts and shares are approximate.", "A shell's centre is the mean energy of the middle 80% of its filled states, over all its element's atoms, and its marks are the means around their 10% and 90% points. Its count includes its share of the bonds, so a formally empty shell has one too.", "What a shell has below the lowest energy that is counted, as in the 2s bands of N, O and F, is left out, so its count can be short.", "Energies are from the valence-band top, and states are counted down to −12 eV. A shell may have gaps between its marks, so its centre is a mean and needn't be a level. Weight in a distant band can pull a mark far out, and the centre too.", "The shares of the highest filled and the lowest empty state are means over any states that are degenerate with them. Those within 0.3 eV can differ, since a flatter band nearby can outweigh that state.", "The rest of the states lies in shells that aren't named, such as most elements' outer s, or in no orbital, as between the atoms. Most metals' empty p shells aren't projected on, so their neighbours' counts and shares take in part of that weight.", "The empty d shells of Sr and Ca are projected on for the shares, and not for the counts.", "The d shells of Sr and Ca are wide enough to take in part of the neighbours' states, so their weight in the filled states can be too high.", "These states are calculated without spin–orbit coupling, which would split W 5d.", "The remaining notes are on the crystal's structure and ground state.", "A real form can lie above another if it is made at high pressure or temperature. DFT can also misrank two forms, as r²SCAN puts rutile above anatase, and hcp Co above bcc.", "In a wide-gap oxide of Ti, V, Nb, Ta, Mo or W, the gap in r²SCAN is typically 0 to 15% below the measured edge of absorption, by our tests."], "values": {"filled_shells": {"W 5d": {"electrons_per_atom": 3.0, "centre_eV": -3.89, "lower_mark_eV": -4.2, "upper_mark_eV": -3.5}, "O 2p": {"electrons_per_atom": 5.1, "centre_eV": -1.76, "lower_mark_eV": -4.0, "upper_mark_eV": -0.3}}, "shares_within_0.3_eV_of_the_valence_band_top_percent": {"O 2p": 95, "Sr 4d": 2, "Ca 3d": 1, "the rest": 1}, "shares_within_0.3_eV_of_the_conduction_band_bottom_percent": {"W 5d": 62, "O 2p": 17, "Ca 3d": 10, "Sr 4d": 7, "the rest": 4}, "shares_of_the_highest_filled_state_percent": {"O 2p": 97, "Sr 4d": 2, "the rest": 1}, "shares_of_the_lowest_empty_state_percent": {"W 5d": 65, "Ca 3d": 12, "O 2p": 11, "Sr 4d": 9, "the rest": 4}}, "structure": {"cell": {"a": 5.754, "c": 8.355}, "sites": [["Sr", "4d", 0, 0.5, 0.25], ["Ca", "2a", 0, 0, 0], ["W", "2b", 0, 0, 0.5], ["O", "4e", 0, 0, 0.2694], ["O", "8h", 0.2091, 0.3366, 0]], "relaxed_in": "r²SCAN", "starting_structure": "a calculated one from the Materials Project"}, "ground_state": {"method": "r²SCAN", "program": "our DFT code", "energy_above_hull_meV_per_atom": 17, "magnetic_order": "none"}, "notes_on_the_results": {"notes": ["The remaining notes are on the crystal's structure and ground state.", "The crystal lies 17 meV per atom above another structure of this formula, a measured one (COD 2104688) in space group P2_1/c."]}, "run_times": {"this_property": ["Our DFT code, r²SCAN single point with density of states, 2 runs (10 atoms, 6×6×6 k-mesh, 13×13×13 k-mesh for the density of states): 11 to 15 s each on 16 vCPUs (AMD EPYC).", "Of these, the runs added for the analysis of the shells (methods run: r²SCAN) used 4.0 vCPU-minutes.", "Of these, the runs added for the analysis of the band edges (methods run: r²SCAN) used 2.9 vCPU-minutes.", "A calculation may also rest on runs that weren't added for it."]}}